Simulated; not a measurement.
{"material": "amorphous B₅₇Mg₁₉Al₁₈Si₆ oxide", "nominal_atomic_percent": {"Al": 7.39, "B": 23.41, "Mg": 7.8, "O": 58.93, "Si": 2.46}, "how_its_cells_were_made": "The learned potential PET-MAD-S 1.6 cooled 6 melts of about 100 atoms (starting temperature 2700 to 3500 K) at 74 to 95 K/ps, with its pressure corrected to DFT's, to 45% of their starting temperature, and then to 300 K in a few ps. VASP, in r²SCAN+rVV10 without spin, then relaxed each glass's atoms and volume at 0 K. Springs kept the hot anions from pairing. So fast a quench leaves more disorder than a real glass has, and the composition may really crystallise or unmix.", "caution": "Some of these results are doubtful; see the notes after them.", "cell": "Number 5 of 6. One cell's values scatter about the glass's.", "atoms_in_the_cell": {"Al": 7, "B": 23, "Mg": 8, "O": 57, "Si": 2}, "structure": {"method": "A learned potential's quench, last relaxed in r²SCAN+rVV10 by our DFT code.", "cubic_cell_side_angstrom": 10.398, "positions_angstrom": {"Al": [[3.49, 3.91, 3.47], [8.23, 6.71, 7.57], [0.94, 0.19, 3.64], [1.97, 8.16, 1.61], [2.98, 4.95, 7.44], [0.93, 3.36, 3.79], [6.99, 2.44, 1.07]], "B": [[5.38, 4.82, 1.65], [7.47, 8.0, 9.82], [5.91, 2.29, 8.86], [9.35, 3.67, 9.82], [2.56, 1.64, 5.39], [4.04, 9.33, 3.09], [9.2, 8.94, 8.57], [10.1, 1.78, 7.95], [7.17, 8.55, 4.08], [7.34, 10.34, 2.28], [2.05, 0.32, 0.87], [3.88, 2.15, 7.48], [9.29, 5.11, 2.94], [5.53, 7.06, 0.36], [9.08, 1.46, 2.82], [8.97, 3.82, 5.04], [6.24, 7.03, 5.6], [2.17, 2.83, 1.12], [0.24, 5.64, 6.41], [5.01, 5.0, 5.28], [3.19, 6.58, 9.95], [0.63, 9.17, 10.2], [2.59, 8.27, 6.03]], "Mg": [[6.85, 3.55, 3.84], [5.11, 10.05, 5.74], [9.98, 8.31, 5.58], [9.6, 8.03, 2.7], [1.95, 10.21, 7.1], [1.64, 2.78, 9.09], [8.02, 5.41, 0.46], [0.8, 5.41, 0.95]], "O": [[4.14, 4.88, 2.1], [7.87, 3.16, 5.61], [0.97, 1.31, 7.89], [2.8, 7.4, 4.95], [2.45, 2.81, 4.78], [0.2, 8.54, 0.92], [3.64, 8.43, 2.27], [2.18, 4.98, 3.98], [6.7, 6.84, 6.83], [5.81, 2.55, 10.14], [1.33, 8.46, 6.54], [6.79, 9.28, 2.97], [4.88, 1.61, 8.19], [2.36, 2.85, 2.46], [5.87, 5.97, 4.79], [5.99, 5.83, 0.85], [9.08, 1.34, 7.17], [3.58, 9.06, 6.53], [1.2, 7.03, 2.76], [8.16, 9.12, 9.46], [6.47, 8.08, 0.33], [0.06, 9.33, 8.99], [6.27, 3.84, 1.99], [8.9, 6.13, 2.11], [6.69, 0.81, 5.99], [4.96, 3.84, 4.5], [0.32, 6.38, 5.16], [4.25, 5.21, 6.34], [2.11, 6.86, 0.36], [0.02, 4.42, 2.62], [10.24, 3.49, 5.2], [8.15, 2.43, 2.74], [8.52, 4.75, 4.07], [1.95, 9.71, 10.29], [1.34, 5.14, 6.95], [4.34, 7.3, 10.25], [3.52, 1.38, 6.38], [9.38, 5.62, 6.94], [8.28, 3.31, 0.18], [2.23, 1.59, 0.41], [10.0, 2.79, 8.94], [0.23, 9.12, 3.96], [6.13, 8.32, 5.02], [8.36, 7.99, 4.3], [9.81, 4.92, 10.01], [3.17, 5.74, 8.93], [4.31, 10.23, 3.9], [7.85, 6.76, 9.32], [1.74, 0.6, 5.15], [0.01, 1.67, 3.23], [3.13, 3.22, 7.89], [1.84, 3.84, 0.34], [9.02, 8.33, 7.38], [6.64, 0.74, 1.48], [8.73, 0.16, 2.49], [1.88, 10.29, 2.13], [6.98, 2.61, 8.04]], "Si": [[7.59, 1.89, 6.7], [1.68, 6.49, 4.22]]}}, "density": {"method": "The volume that VASP's r²SCAN+rVV10 gave after the learned potential's quench.", "known_error": "It was 4% from the measured density (root mean square) in 45 oxide glasses and dense films.", "g_per_cm3": 2.36}, "thermal_conductivity": {"method": "Calculated by the harmonic theory of Allen and Feldman, in r²SCAN+rVV10 without spin, by our plane-wave PAW DFT code. That relaxed the cell's atoms again at its volume, to 0.003 eV/Å, and found its force constants by perturbation theory, at 500 eV and Γ. They were interpolated to 4×4×4 wavevectors, with the long-ranged forces of the Born charges. A mode's diffusivity sums its couplings to the others by the heat flux, and we gave that sum's delta function a Gaussian's standard deviation of 1.7 meV, which is four spacings of the lower half of the modes. The modes have Bose–Einstein statistics, and the structure is frozen at every temperature. Anharmonicity, the long free paths of sound waves, any electrons' heat and a film's interfaces are left out.", "known_error": "It usually reads low, and it failed its check on films. For about 55 bulk oxide glasses at room temperature, it gave a median 0.8 of the measured value, and 0.65 to 1.1 for eight in ten. About a quarter of those were measured as diffusivities, which we multiplied by our own heat capacities. For 19 oxide and nitride films the median was 0.8 too, but that range was 0.5 to 1.6, and it predicted the changes between one laboratory's films no better than assuming none. In–Zn and In–Ga–Zn oxides read 0.45 to 0.75, and no oxide of Hf or Zr could be checked. Other temperatures are nearly unchecked, and the cold values can be much lower still, as Si₃N₄'s was at 100 K.", "at_300_k_w_per_m_k": 0.801, "along_x_y_and_z_at_300_k_w_per_m_k": [0.841, 0.717, 0.845], "by_temperature_w_per_m_k": {"100 K": 0.388, "150 K": 0.547, "200 K": 0.661, "250 K": 0.741, "300 K": 0.801, "400 K": 0.883, "500 K": 0.936, "600 K": 0.972}}, "dielectric_response": {"method": "Perturbation theory in r²SCAN+rVV10 by our DFT code, on a shifted 2×2×2 mesh, with the ions' part from the harmonic modes at Γ. One soft mode can dominate that part in a cell.", "known_error": "These weren't themselves checked against measurements. In 356 oxide cells both constants were a median 2% above those of a method in VASP, whose static constant erred by about 25% against measured oxides. That one was 1.6 to 1.8 times too high for five of nine films with much La or Zr, and only 0.4 to 0.6 of the four highest measured constants, those of Nb₂O₅, SrTa₂O₆, LaLuO₃ and a bismuth borate.", "electronic_dielectric_constant": 2.39, "static_dielectric_constant": 5.43, "mean_born_charges_e": {"Al": 2.83, "B": 2.11, "Mg": 2.05, "O": -1.6, "Si": 3.16}}, "notes_on_the_results": {"caution": ["In this cell, as last relaxed in r²SCAN+rVV10 by our DFT code, boron has only two neighbours within 2 Å at 1 of 23 sites. The learned potential's fast quench often leaves such atoms, which a real glass needn't have. In r²SCAN+rVV10, cells with them typically have a harmonic mode at 1,800 to 2,100 cm⁻¹, which cells without them lack."]}, "run_times": ["r²SCAN+rVV10 relaxation, perturbation theory with a field and Allen–Feldman sums in our DFT code (97 atoms): 339 s on 16 vCPUs (AMD EPYC)."]}